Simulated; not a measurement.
{"formula": "Cs2UBr5F", "space_group": "Cm", "property": "electric field gradients and quadrupole couplings", "method": {"name": "r²SCAN+U (U = 1 eV on uranium)", "program": "dft", "known_error": "In our tests on 74 crystals, none a known magnet or with a U, 83 quadrupole couplings lay typically 10% from the measured ones, but small ones can be far off, and in four salts with nearly degenerate d orbitals Fe's Mössbauer splittings were mostly 1.6 to 3 times too large."}, "notes": ["The gradients are for atoms at rest. Vzz is the tensor's principal value of largest size. A coupling is the size of eQVzz/h, for the isotope's tabulated quadrupole moment Q (Stone, IAEA, INDC(NDS)-0833, 2021). A site's number counts its element's sites in the structure's order.", "Spin–orbit coupling is left out, which can move the gradients at and beside U. In our tests it moved some heavy elements' by next to nothing, and Bi's in Bi₂Se₃ by over half.", "The gradients are those of the magnetic state, whose order, uneven filling of the orbitals or slight distortion can give a site a gradient or an asymmetry that the structure's symmetry forbids. Where it makes a site's atoms differ, the largest is given. An NQR line leaves out the hyperfine field of that order, which would split it.", "The remaining notes are on the crystal's structure and ground state.", "The ground state's moments on uranium are the spins alone, without the orbital moments that spin–orbit coupling brings. The real moments on uranium, and their order, may be quite different, or they may vanish.", "In our tests on UO₂, CeO₂ and CeF₃, the gap in r²SCAN+U was about 1 to 3 eV too narrow (against the measured gaps in Chen and Kaltsoyannis, J. Phys. Chem. C 126, 11426, 2022; Lukens et al., Chemical Science, 2023; and Itoh et al., Journal of Luminescence, 2009).", "With spin–orbit coupling a gap in r²SCAN+U is usually too narrow, so it needn't be nearer the real one than the gap without.", "r²SCAN+U can choose the wrong magnetic order, or give one to a crystal that really has none."], "caution": "Some of these results are doubtful; see the notes after them.", "values": {"sites": {"Cs1": {"Vzz_1e21_V_per_m2": 0.154, "asymmetry": 0.83, "isotope": "133Cs", "quadrupole_coupling_size_MHz": 0.013, "highest_NQR_line_MHz": 0.003}, "Cs2": {"Vzz_1e21_V_per_m2": 2.74, "asymmetry": 0.76, "isotope": "133Cs", "quadrupole_coupling_size_MHz": 0.227, "highest_NQR_line_MHz": 0.046}, "U": {"Vzz_1e21_V_per_m2": null}, "Br1": {"Vzz_1e21_V_per_m2": 6.24, "asymmetry": 0.13, "Vzz_axis": "towards a neighbouring U", "isotope": "79Br", "quadrupole_coupling_size_MHz": 46.6, "highest_NQR_line_MHz": 23.4}, "Br2": {"Vzz_1e21_V_per_m2": 5.58, "asymmetry": 0.17, "Vzz_axis": "towards a neighbouring U", "isotope": "79Br", "quadrupole_coupling_size_MHz": 41.7, "highest_NQR_line_MHz": 20.9}, "Br3": {"Vzz_1e21_V_per_m2": 6.17, "asymmetry": 0.55, "Vzz_axis": "towards a neighbouring U", "isotope": "79Br", "quadrupole_coupling_size_MHz": 46.0, "highest_NQR_line_MHz": 24.1}, "F": {"Vzz_1e21_V_per_m2": 1.52, "asymmetry": 0.01}}}, "structure": {"cell": {"a": 13.295, "b": 8.073, "c": 8.14, "beta": 127.62}, "sites": [["Cs", "2a", 0, 0, 0], ["Cs", "2a", 0.4982, 0, 0.4508], ["U", "2a", 0.2472, 0, 0.7035], ["Br", "2a", 0.5078, 0, 0.0054], ["Br", "4b", 0.2254, 0.2427, 0.9304], ["Br", "4b", 0.2733, 0.2494, 0.4886], ["F", "2a", 0.0558, 0, 0.4565]], "relaxed_in": "r²SCAN+U (U = 1 eV on uranium)", "starting_structure": "a calculated one from the Alexandria database"}, "ground_state": {"method": "r²SCAN+U", "program": "dft", "energy_above_hull_meV_per_atom": 23, "magnetic_order": "ferromagnetic", "kind_of_order_is_decided_in_this_method": false}, "notes_on_the_results": {"notes": ["In 10²¹ V/m², Vzz comes out as −12.4 (asymmetry 0.37) at U. That isn't given as a value, since the f shell may be partly filled, and this calculation can't be relied on for which of its orbitals are filled.", "By Löwdin's projections, Br1's p orbital along the axis of Vzz holds 1.70 electrons, and the two across it 1.80 each on average; Br2's p orbital along the axis of Vzz holds 1.73 electrons, and the two across it 1.81 each on average; Br3's p orbital along the axis of Vzz holds 1.73 electrons, and the two across it 1.81 each on average. These counts move charge from anions to cations, so they compare only between sites with like neighbours, and to about 0.03 electron. In our tests an imbalance of under 0.2 electron followed the gradient poorly.", "Where the asymmetry is near 1, Vzz's sign and axis say little.", "The remaining notes are on the crystal's structure and ground state.", "The crystal's relaxation moved far from the starting structure.", "The crystal's relaxation began in space group I4mm with 9 atoms in the primitive cell, and didn't keep that symmetry.", "The magnetic order is undecided, since the lowest states are too close to rank with confidence. The spins lie 7.8 Å or more apart and hardly couple, so they would be paramagnetic at all but the lowest temperatures.", "The gap depends on the order: in r²SCAN+U and on the same k-points, another state, with opposed spins and no net moment, has a gap that is 0.06 eV wider.", "The electrons with a U may settle in several states, and this is the lowest that a search found in this cell. An order of f orbitals can distort a crystal far more here than it really does."]}, "run_times": {"this_property": ["r²SCAN+U single point with electric field gradients (9 atoms, 128 k-points, spin-polarised): 55 s on 16 vCPUs (Intel Xeon).", "r²SCAN+U single point (9 atoms, 128 k-points, spin-polarised): 40 s on 16 vCPUs (AMD EPYC).", "Together these used 25 vCPU-minutes."]}}